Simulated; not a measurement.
{"formula": "Ba2MnPt4Ga3", "space_group": "P-4m2", "property": "orbital make-up of the electronic states", "method": {"name": "r²SCAN, with Löwdin's projections of the states", "program": "our DFT code", "known_error": "In our tests on 61 crystals, our DFT code and VASP agreed within 0.05 eV on a centre and 1 point on a share nine times in ten, but another choice of orbitals often changes a share by 10 to 60% of itself, and typically moves a centre by 0.1 eV, or by 0.3 for an early metal's d and 0.7 for a metal's p."}, "notes": ["Our DFT code projects the states on free atoms' orbitals, made orthogonal by Löwdin's method, and our own script averages over energy, so counts and shares are approximate.", "A shell's centre is the mean energy of the middle 80% of its filled states, over all its element's atoms, and its marks are the means around their 10% and 90% points. Its count includes its share of the bonds, so a formally empty shell has one too.", "Energies are from the Fermi level, and states are counted down to −12 eV, or −17 for Ba 5p, Ga 4s and Ga 4p. A shell may have gaps between its marks, so its centre is a mean and needn't be a level. Weight in a distant band can pull a mark far out, and the centre too.", "Densities of states are of both spins, and are converged to about 5%, except beside narrow peaks and in dips. Those at the Fermi level are averaged over about 0.1 eV, so beside a steep edge they take in its tail.", "The rest of the states lies in shells that aren't named, such as most elements' outer s, or in no orbital, as between the atoms. Most metals' empty p shells aren't projected on, so their neighbours' counts and shares take in part of that weight.", "The empty d shell of Ba is projected on for the shares, and not for the counts.", "The d shell of Ba is wide enough to take in part of the neighbours' states, so its weight at the Fermi level can be too high.", "These states are calculated without spin–orbit coupling, which would split Ba 5p and Pt 5d.", "The remaining notes are on the crystal's structure and ground state.", "r²SCAN can give a metal moments that are too large, or that the real one lacks, and can choose the wrong order."], "values": {"filled_shells": {"Ba 5p": {"electrons_per_atom": 5.9, "centre_eV": -13.35, "lower_mark_eV": -13.5, "upper_mark_eV": -12.0}, "Mn 3d": {"electrons_per_atom": 5.4, "centre_eV": -3.51, "lower_mark_eV": -4.6, "upper_mark_eV": -2.0}, "Pt 5d": {"electrons_per_atom": 9.1, "centre_eV": -3.36, "lower_mark_eV": -4.8, "upper_mark_eV": -2.1}, "Ga 4s": {"electrons_per_atom": 1.4, "centre_eV": -6.53, "lower_mark_eV": -8.3, "upper_mark_eV": -1.3}, "Ga 4p": {"electrons_per_atom": 2.3, "centre_eV": -3.28, "lower_mark_eV": -7.0, "upper_mark_eV": -0.4}}, "states_at_the_fermi_level_per_eV_per_atom": 0.44, "mean_states_per_eV_per_atom_in_ranges_from_the_fermi_level": {"−1.5 to 0 eV": 0.37, "−0.3 to 0 eV": 0.5, "0 to 0.3 eV": 0.48, "0 to 1.5 eV": 0.56}, "shares_at_the_fermi_level_percent": {"Ga 4p": 32, "Pt 5d": 24, "Ba 5d": 18, "Ga 4s": 6, "Mn 3d": 5, "the rest": 15}, "states_at_the_fermi_level_per_eV_per_atom_of_its_element": {"Ba 5d": 0.4, "Mn 3d": 0.21, "Pt 5d": 0.27, "Ga 4s": 0.081, "Ga 4p": 0.47}}, "structure": {"cell": {"a": 4.484, "c": 10.508}, "sites": [["Ba", "2g", 0, 0.5, 0.2548], ["Mn", "1a", 0, 0, 0], ["Pt", "1c", 0.5, 0.5, 0.5], ["Pt", "1d", 0, 0, 0.5], ["Pt", "2g", 0, 0.5, 0.8709], ["Ga", "1b", 0.5, 0.5, 0], ["Ga", "2g", 0, 0.5, 0.6171]], "relaxed_in": "r²SCAN", "starting_structure": "a calculated one from the Alexandria database"}, "ground_state": {"method": "r²SCAN", "program": "our DFT code", "energy_above_hull_meV_per_atom": 68, "magnetic_order": "antiferromagnetic"}, "notes_on_the_results": {"notes": ["Within 1.5 eV of the Fermi level the density of states, per eV and atom and averaged over about 0.1 eV, is highest (0.65) at +0.60 eV. Within 1.5 eV of the Fermi level it is lowest (0.22) at −0.80 eV."]}, "run_times": {"this_property": ["Our DFT code, r²SCAN single point with density of states, 2 runs (20 atoms, 144 k-points, 847-point k-mesh for the density of states, spin-polarised): 2.4 to 2.5 min each on 16 vCPUs (AMD EPYC).", "Of these, the runs added for the analysis of the shells (methods run: r²SCAN) used 41 vCPU-minutes.", "Of these, the runs added for the analysis of the Fermi level (methods run: r²SCAN) used 38 vCPU-minutes.", "A calculation may also rest on runs that weren't added for it."]}}